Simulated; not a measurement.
{"formula": "LaAgZnAl2", "space_group": "I-4m2", "property": "electric field gradients and quadrupole couplings", "method": {"name": "r²SCAN", "program": "dft", "known_error": "In our tests on 74 crystals, 83 quadrupole couplings of various elements lay typically 10% from the measured ones, and within 25% four times in five, though small ones can be far off."}, "notes": ["The gradients are for atoms at rest. Vzz is the tensor's principal value of largest size. A coupling is the size of eQVzz/h, for the isotope's tabulated quadrupole moment Q (Stone, IAEA, INDC(NDS)-0833, 2021)."], "caution": "Some of these results are doubtful; see the notes after them.", "values": {"sites": {"La": {"Vzz_1e21_V_per_m2": 4.86, "asymmetry": 0.0, "isotope": "139La", "quadrupole_coupling_size_MHz": 24.2, "highest_NQR_line_MHz": 5.19}, "Ag": {"Vzz_1e21_V_per_m2": -4.02, "asymmetry": 0.0}, "Zn": {"Vzz_1e21_V_per_m2": -2.49, "asymmetry": 0.0, "isotope": "67Zn", "quadrupole_coupling_size_MHz": 7.33, "highest_NQR_line_MHz": 2.2}, "Al": {"Vzz_1e21_V_per_m2": 0.36, "asymmetry": 0.59, "Vzz_axis": "along c (towards a neighbouring Al)", "isotope": "27Al", "quadrupole_coupling_size_MHz": 1.28, "highest_NQR_line_MHz": 0.362}}}, "structure": {"cell": {"a": 4.425, "c": 10.649}, "sites": [["La", "2a", 0, 0, 0], ["Ag", "2c", 0, 0.5, 0.25], ["Zn", "2d", 0, 0.5, 0.75], ["Al", "4e", 0, 0, 0.3786]], "relaxed_in": "r²SCAN", "starting_structure": "a calculated one from the Alexandria database"}, "ground_state": {"method": "r²SCAN", "program": "dft", "energy_above_hull_meV_per_atom": 39, "magnetic_order": "none"}, "notes_on_the_results": {"notes": ["By Löwdin's projections, Al's p orbital along the axis of Vzz holds 0.86 electrons, and the two across it 0.93 each on average. These counts move charge from anions to cations, so they compare only between sites with like neighbours, and to about 0.03 electron. In our tests an imbalance of under 0.2 electron followed the gradient poorly.", "At La, Ag and Zn, a coarser mesh of k-points may change the gradient by up to a quarter, or by 0.04 × 10²¹ V/m² where it is small."]}, "run_times": {"this_property": ["r²SCAN single point with electric field gradients, 2 runs (5 atoms): 24 s (1,944 k-points) and 50 s (4,000 k-points) on 4 vCPUs (AMD EPYC).", "r²SCAN single point (5 atoms, 864 k-points): 16 s on 4 vCPUs (AMD EPYC).", "Together these used 6.0 vCPU-minutes."]}}